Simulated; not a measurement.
{"material": "amorphous SiO₂/largely crystalline HfO₂ with an oxide layer of 50% Ba and 50% W", "family": "dipole layers between amorphous silica and largely crystalline hafnia", "design": {"dopant": "Ba", "codopant": "W", "share": 50}, "added_cations_1e14_per_cm2": {"Ba": 3.63, "W": 3.63}, "method": "Learned potentials made this structure. NEP89 quenched the two films, and PET-MAD relaxed them, and then, with every mass set to 25 u, melted the middle of the stack at 5000 K, held it at 3200 K for 4.5 ps, cooled it to 1400 K in 9 ps and then to 100 K, and relaxed it. r²SCAN at 500 eV (PAW, Γ point, dipole correction) then relaxed it for up to 12 steps, towards 0.12 eV/Å. Atoms tagged 0 stayed where the potentials put them, and those tagged 2 moved as one body. The undoped stacks' and crystalline oxides' values were calculated beforehand in the DFT code, with the same PAW files. A threshold shift is the vacuum step of a blank, which is the same stack with a layer of HfO₂, less this stack's.", "check_against_measurements": "This method missed its check: for six elements, differences between mean shifts were 0.32 V off, where 0.25 was allowed and predicting no change gives 0.44. That supports a large change's direction, and not its size. The other quantities are unchecked. No measured shift was compared for Ba. No measured shift was compared for W.", "limits": "There is no silicon channel, gate metal or fixed charge, and the layer was put at the interface by hand. The potentials have no explicit long-range electrostatics. PET-MAD's energies favour large dipoles more than r²SCAN's do, so it probably exaggerates differences between layers. The slab's free faces can set its gap. The melt's height is fixed by an assumed volume for each oxide, which the added thickness mostly repeats.", "note": "This is one small glass. Its step scatters from glass to glass by 0.6 to 1.2 V, depending on the layer, so only the mean of many is a prediction. A state's shares are as the DFT code divides it among the atoms, and another division would give other shares.", "zero_of_the_shifts": "The blank only adds HfO₂ to HfO₂, which should shift nothing, yet its vacuum step lies 0.26 ± 0.05 V from that of the stack with no layer, for an unknown cause. So the zero of these shifts is unsure by about that much, and those from the blank were mostly more negative than the measured ones.", "threshold_shift_of_all_cells_V": {"mean": -0.804, "standard_error": 0.086, "cells": 128, "mean_from_the_stack_with_no_layer": -0.54}, "r2SCAN": {"vacuum_step_hafnia_less_silica_eV": -1.313, "slab_gap_eV": 2.121, "highest_filled_state_shares": {"O": 0.92, "Si": 0.04, "Hf": 0.0, "W": 0.0, "Ba": 0.03}, "lowest_empty_state_shares": {"O": 0.39, "Si": 0.0, "Hf": 0.03, "W": 0.57, "Ba": 0.0}, "threshold_shift_V": -0.11, "largest_force_left_eV_per_angstrom": 0.11, "dopants": {"Ba": {"effective_coordination_number": 5.37, "oxygen_bond_angstrom": 2.686, "share_of_its_oxygens_on_Si": 0.48, "share_of_its_oxygens_on_Hf": 0.48}, "W": {"effective_coordination_number": 4.15, "oxygen_bond_angstrom": 1.804, "share_of_its_oxygens_on_Si": 0.12, "share_of_its_oxygens_on_Hf": 0.56}}, "Si_O_Si_bridges": 43, "oxygens_on_one_Si": 10, "O_O_bonds": 0}, "structure_from_the_learned_potentials": {"cell_angstrom": [10.5, 10.5, 30.0], "elements": "O O Si O O O O O O Si Si O Si Si Si O O O Si O O O Si O O O Si Si O O Si O O O Si O Si O O Si O O O O O Si O Si O Si Si O O Si Si Si O O O O O Si O O O O Si Si O O O O Hf Hf O Hf O O Hf O Hf O O Hf Hf O Hf O Hf O O O O O O Hf O O O O O Hf O Hf O O Hf Hf O O Hf O O O O O O O O O Hf O O O O Hf O O Hf Hf Hf O O Hf O Hf Hf O O O O O Hf O O O W O W Ba O Ba O O O W O O O O O W O O O O Ba Ba", "tags": "100001000111110101000100000111101001000111011101100111001001000100101010111212121111222121222211111122111121212122212122121122121111222222221122111111111111111111111111", "positions_angstrom": [[5.146, 4.261, 9.99], [2.27, 1.735, 8.237], [4.449, 5.534, 6.039], [8.019, 7.15, 5.046], [8.524, 3.012, 6.271], [0.422, 5.057, 10.396], [5.318, 6.712, 5.298], [0.569, 9.319, 8.487], [6.514, 10.289, 7.537], [2.659, 0.684, 9.487], [5.097, 9.542, 13.523], [5.781, 8.972, 9.58], [0.314, 2.256, 12.408], [4.474, 4.176, 13.527], [6.81, 8.898, 8.354], [9.953, 0.977, 12.936], [5.598, 1.404, 5.674], [8.344, 8.976, 8.991], [6.651, 0.181, 5.939], [6.735, 7.722, 7.244], [9.37, 0.597, 7.69], [4.287, 5.29, 12.325], [8.494, 4.187, 7.384], [1.124, 5.967, 8.162], [9.398, 8.479, 6.737], [2.342, 7.92, 7.015], [1.857, 1.486, 6.649], [9.739, 3.923, 10.07], [1.883, 1.859, 12.53], [8.144, 7.247, 15.42], [10.127, 4.709, 14.432], [7.057, 4.287, 8.084], [5.383, 6.741, 10.543], [2.818, 5.676, 5.945], [5.484, 4.293, 8.429], [1.274, 8.774, 12.582], [4.62, 2.615, 6.172], [8.17, 0.663, 5.502], [8.886, 5.684, 6.967], [5.006, 8.295, 10.816], [0.823, 4.824, 15.557], [5.674, 8.68, 12.238], [1.88, 10.378, 6.417], [3.427, 8.51, 10.983], [10.354, 2.618, 10.887], [1.436, 6.104, 9.736], [4.791, 5.529, 7.634], [1.808, 8.886, 11.118], [3.633, 1.408, 10.567], [1.972, 9.331, 7.65], [1.638, 6.504, 6.696], [8.444, 4.58, 10.697], [0.812, 9.118, 15.977], [4.409, 5.469, 10.743], [9.27, 1.555, 6.367], [6.573, 7.714, 5.624], [1.118, 7.594, 10.297], [0.367, 1.914, 6.09], [4.869, 4.063, 5.439], [5.98, 4.165, 14.144], [4.868, 2.918, 7.773], [9.285, 6.987, 6.085], [3.149, 9.836, 8.642], [6.749, 7.267, 17.593], [9.59, 3.572, 8.412], [6.321, 9.27, 5.152], [3.442, 1.511, 12.21], [9.541, 9.507, 7.993], [1.608, 10.406, 10.506], [3.066, 2.214, 5.852], [2.955, 5.721, 10.107], [0.346, 6.641, 5.694], [4.922, 4.514, 20.79], [6.667, 7.134, 19.557], [3.436, 8.711, 20.513], [3.09, 0.691, 23.416], [9.848, 4.926, 17.965], [8.34, 9.783, 22.938], [4.822, 10.272, 20.691], [6.588, 7.378, 24.951], [8.205, 5.798, 17.004], [0.449, 2.257, 17.815], [8.676, 8.033, 20.052], [8.251, 9.862, 20.768], [10.089, 5.939, 23.428], [3.086, 4.565, 24.901], [8.343, 3.274, 24.524], [6.633, 4.649, 16.888], [4.841, 8.526, 24.522], [3.009, 0.53, 16.692], [1.341, 7.055, 23.135], [4.838, 1.809, 23.131], [4.84, 7.057, 23.133], [3.088, 9.815, 24.884], [5.603, 2.061, 16.511], [1.496, 9.75, 20.864], [8.18, 2.473, 17.291], [9.241, 2.932, 20.02], [9.751, 7.488, 17.377], [9.163, 9.225, 14.057], [10.088, 7.377, 24.95], [3.09, 5.938, 23.428], [2.978, 0.578, 21.281], [2.905, 6.906, 19.819], [6.65, 0.537, 21.328], [8.054, 5.668, 19.203], [6.589, 5.941, 23.425], [4.183, 2.166, 17.857], [10.094, 2.124, 24.944], [6.555, 3.378, 20.83], [8.34, 8.529, 24.522], [7.646, 0.23, 11.83], [8.345, 4.533, 22.945], [1.344, 1.809, 23.126], [1.335, 9.78, 22.937], [10.149, 0.082, 21.215], [6.592, 9.821, 24.894], [2.983, 3.556, 17.146], [4.845, 9.782, 22.938], [10.094, 4.567, 24.902], [10.112, 6.58, 19.417], [3.09, 2.121, 24.951], [6.586, 5.905, 21.297], [1.655, 5.839, 18.587], [4.835, 4.531, 22.945], [4.839, 3.274, 24.526], [9.918, 5.661, 21.153], [6.59, 4.568, 24.896], [1.16, 4.243, 17.372], [6.975, 3.187, 15.526], [8.164, 4.452, 20.892], [1.039, 7.856, 20.19], [8.338, 7.058, 23.133], [10.092, 0.69, 23.418], [6.59, 2.127, 24.947], [1.34, 8.524, 24.522], [6.59, 0.692, 23.419], [3.092, 7.375, 24.954], [10.089, 9.819, 24.893], [8.341, 1.808, 23.131], [1.286, 10.173, 18.744], [4.805, 6.167, 19.336], [1.342, 3.273, 24.524], [1.34, 4.529, 22.942], [4.068, 0.185, 12.928], [8.469, 9.821, 16.559], [2.04, 9.658, 17.229], [4.288, 2.741, 12.8], [9.333, 8.526, 15.833], [5.824, 9.705, 16.754], [4.405, 8.639, 14.666], [4.52, 5.901, 16.557], [3.484, 4.736, 14.618], [3.175, 5.698, 21.299], [8.738, 0.357, 18.988], [9.304, 1.99, 18.517], [7.897, 1.83, 14.33], [4.596, 0.453, 18.862], [10.142, 6.104, 13.655], [6.298, 9.011, 19.989], [3.104, 8.285, 17.613], [8.265, 0.307, 13.412], [8.741, 4.49, 15.328], [6.498, 10.145, 14.172], [4.215, 3.25, 19.506], [10.448, 3.454, 13.45], [8.612, 6.754, 11.739], [2.209, 6.947, 13.861]]}, "structure_after_r2SCAN": {"cell_angstrom": [10.5, 10.5, 30.0], "elements": "O O Si O O O O O O Si Si O Si Si Si O O O Si O O O Si O O O Si Si O O Si O O O Si O Si O O Si O O O O O Si O Si O Si Si O O Si Si Si O O O O O Si O O O O Si Si O O O O Hf Hf O Hf O O Hf O Hf O O Hf Hf O Hf O Hf O O O O O O Hf O O O O O Hf O Hf O O Hf Hf O O Hf O O O O O O O O O Hf O O O O Hf O O Hf Hf Hf O O Hf O Hf Hf O O O O O Hf O O O W O W Ba O Ba O O O W O O O O O W O O O O Ba Ba", "tags": "100001000111110101000100000111101001000111011101100111001001000100101010111212121111222121222211111122111121212122212122121122121111222222221122111111111111111111111111", "positions_angstrom": [[5.161, 4.258, 9.99], [2.27, 1.735, 8.237], [4.449, 5.534, 6.039], [8.019, 7.15, 5.046], [8.524, 3.012, 6.271], [0.447, 5.016, 10.399], [5.318, 6.712, 5.298], [0.569, 9.319, 8.487], [6.514, 10.289, 7.537], [2.634, 0.679, 9.486], [4.987, 9.558, 13.516], [5.778, 9.004, 9.581], [0.184, 2.26, 12.423], [4.266, 4.232, 13.537], [6.81, 8.898, 8.354], [9.831, 0.981, 12.975], [5.598, 1.404, 5.674], [8.347, 8.969, 8.99], [6.651, 0.181, 5.939], [6.735, 7.722, 7.244], [9.37, 0.597, 7.69], [4.464, 5.323, 12.338], [8.494, 4.187, 7.384], [1.124, 5.967, 8.162], [9.398, 8.479, 6.737], [2.342, 7.92, 7.015], [1.857, 1.486, 6.649], [9.695, 3.954, 10.066], [1.748, 1.835, 12.517], [7.972, 7.176, 15.432], [9.976, 4.706, 14.444], [7.057, 4.287, 8.084], [5.329, 6.778, 10.465], [2.818, 5.676, 5.945], [5.484, 4.293, 8.429], [1.095, 8.706, 12.476], [4.62, 2.615, 6.172], [8.17, 0.663, 5.502], [8.886, 5.684, 6.967], [4.967, 8.314, 10.795], [0.631, 4.794, 15.612], [5.568, 8.701, 12.24], [1.88, 10.378, 6.417], [3.38, 8.524, 10.969], [10.215, 2.626, 10.909], [1.465, 6.049, 9.732], [4.791, 5.529, 7.634], [1.766, 8.855, 11.067], [3.563, 1.426, 10.584], [1.972, 9.331, 7.65], [1.638, 6.504, 6.696], [8.447, 4.734, 10.636], [0.643, 9.052, 16.005], [4.445, 5.468, 10.756], [9.27, 1.555, 6.367], [6.573, 7.714, 5.624], [1.118, 7.554, 10.232], [0.367, 1.914, 6.09], [4.869, 4.063, 5.439], [5.62, 4.132, 14.442], [4.868, 2.918, 7.773], [9.285, 6.987, 6.085], [3.149, 9.836, 8.642], [6.574, 7.147, 17.581], [9.59, 3.572, 8.412], [6.321, 9.27, 5.152], [3.32, 1.534, 12.219], [9.541, 9.507, 7.993], [1.573, 10.388, 10.487], [3.066, 2.214, 5.852], [2.956, 5.654, 10.167], [0.346, 6.641, 5.694], [4.735, 4.449, 20.772], [6.508, 7.074, 19.54], [3.27, 8.631, 20.516], [2.906, 0.593, 23.414], [9.686, 4.758, 17.987], [8.156, 9.685, 22.935], [4.64, 10.187, 20.676], [6.404, 7.28, 24.949], [8.074, 5.694, 17.018], [0.403, 2.19, 17.916], [8.502, 7.967, 20.072], [8.089, 9.799, 20.755], [9.905, 5.841, 23.425], [2.902, 4.466, 24.899], [8.159, 3.176, 24.522], [6.553, 4.486, 17.008], [4.657, 8.428, 24.519], [2.825, 0.475, 16.67], [1.157, 6.957, 23.133], [4.654, 1.711, 23.128], [4.656, 6.959, 23.131], [2.904, 9.717, 24.882], [5.49, 1.928, 16.569], [1.317, 9.665, 20.875], [8.157, 2.306, 17.176], [9.002, 2.867, 19.993], [9.598, 7.376, 17.391], [9.032, 9.224, 14.122], [9.904, 7.279, 24.948], [2.906, 5.84, 23.425], [2.799, 0.49, 21.286], [2.751, 6.836, 19.81], [6.472, 0.437, 21.322], [7.924, 5.627, 19.211], [6.405, 5.843, 23.422], [3.998, 2.084, 17.828], [9.91, 2.026, 24.942], [6.362, 3.319, 20.84], [8.156, 8.43, 24.52], [7.611, 0.085, 11.803], [8.161, 4.435, 22.942], [1.16, 1.71, 23.123], [1.151, 9.682, 22.935], [9.975, 0.014, 21.234], [6.408, 9.722, 24.891], [2.865, 3.511, 17.043], [4.661, 9.683, 22.936], [9.91, 4.469, 24.9], [9.957, 6.494, 19.438], [2.906, 2.023, 24.949], [6.4, 5.842, 21.283], [1.493, 5.764, 18.591], [4.651, 4.433, 22.943], [4.655, 3.176, 24.524], [9.745, 5.572, 21.166], [6.406, 4.469, 24.893], [1.036, 4.178, 17.388], [6.835, 3.079, 15.573], [7.97, 4.394, 20.892], [0.874, 7.771, 20.206], [8.154, 6.96, 23.131], [9.908, 0.591, 23.416], [6.406, 2.029, 24.945], [1.156, 8.426, 24.52], [6.406, 0.594, 23.417], [2.908, 7.277, 24.951], [9.905, 9.72, 24.89], [8.157, 1.71, 23.129], [1.139, 10.094, 18.767], [4.637, 6.097, 19.322], [1.158, 3.175, 24.521], [1.156, 4.431, 22.94], [3.967, 0.224, 12.945], [8.262, 9.7, 16.631], [1.882, 9.598, 17.242], [4.103, 2.804, 12.804], [9.145, 8.44, 15.865], [5.632, 9.599, 16.788], [4.264, 8.676, 14.65], [4.423, 5.722, 16.505], [3.14, 4.873, 14.446], [2.997, 5.632, 21.294], [8.676, 0.292, 18.991], [9.212, 1.928, 18.506], [7.682, 1.87, 14.176], [4.356, 0.378, 18.861], [10.02, 6.133, 13.717], [6.126, 8.968, 19.892], [2.954, 8.219, 17.587], [8.142, 0.285, 13.404], [8.57, 4.449, 15.3], [6.392, 10.137, 14.176], [4.045, 3.204, 19.45], [10.332, 3.475, 13.446], [8.964, 6.973, 11.566], [2.001, 7.138, 14.07]]}, "run_times": ["melt and quench of 2 cells with the learned potential PET-MAD, 64 runs (168 atoms): 2,217 to 6,016 s each on 4 vCPUs (AMD EPYC, Intel Xeon).", "r²SCAN relaxation, 128 runs (168 atoms): 144 to 1,282 s each on 16 vCPUs (AMD EPYC, Intel Xeon).", "HSE06 single point, 4 runs (168 atoms): 447 to 1,241 s each on 16 vCPUs (AMD EPYC, Intel Xeon)."]}